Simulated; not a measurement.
{"formula": "Y6N5F", "space_group": "C2/m", "property": "band gap", "method": {"name": "HSE06, without phonons or spin–orbit coupling", "program": "dft", "known_error": "In our tests HSE06 closed several narrow gaps, of up to 0.3 eV, and an optical one of 0.75 eV. A zero can also be false where the real crystal has a lower symmetry."}, "notes": ["The calculation keeps the crystal's symmetry, so it could miss a gap that needs orbitals or charges to order, or atoms to pair."], "values": {"band_gap_eV": 0.0}, "structure": {"cell": {"a": 6.007, "b": 10.395, "c": 5.997, "beta": 109.6}, "sites": [["Y", "4i", 0.2366, 0, 0.7636], ["Y", "8j", 0.2387, 0.1755, 0.2437], ["N", "2a", 0, 0, 0], ["N", "4g", 0, 0.3337, 0], ["N", "4h", 0, 0.1669, 0.5], ["F", "2d", 0, 0.5, 0.5]], "relaxed_in": "r²SCAN", "starting_structure": "a calculated one from the Alexandria database"}, "ground_state": {"method": "r²SCAN", "program": "dft", "energy_above_hull_meV_per_atom": 17, "band_gap_eV": 0.0, "magnetic_order": "none"}, "run_times": {"this_property": ["HSE06 single point with band energies (12 atoms, 100 k-points, bands at 6 k-points): 27 s on 16 vCPUs (AMD EPYC)."]}}